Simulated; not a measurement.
{"formula": "Sc2RhAl", "space_group": "P4/mmm", "property": "plasma frequency and Fermi velocity", "method": {"name": "r²SCAN", "program": "The DFT code and BoltzTraP2 26.3.1", "known_error": "In our tests on 28 metals, its plasma frequencies missed the measured ones by 13% in the median and were mostly too high, most of all in the magnets Fe and FeSn, at 1.7 and 2.6 times the measured."}, "notes": ["BoltzTraP2 interpolated the bands from 256 irreducible k-points. The sums over the Fermi surface are at 300 K, without spin–orbit coupling. The plasma frequency is Drude's, unscreened. All electrons are taken to have one mean free path λ, which isn't calculated. Correlations that make electrons heavier are left out."], "structure": {"cell": {"a": 3.299, "c": 6.598}, "sites": [["Sc", "2g", 0, 0, 0.2334], ["Rh", "1c", 0.5, 0.5, 0], ["Al", "1d", 0.5, 0.5, 0.5]], "relaxed_in": "r²SCAN", "starting_structure": "a calculated one from the Alexandria database"}, "values": {"plasma_frequency_eV": 4.47, "rms_fermi_velocity_1e5_m_per_s": 4.89, "resistivity_times_mean_free_path_1e-16_ohm_m2": 13.4, "lowest_plasma_frequency_eV": 4.22, "highest_plasma_frequency_eV": 4.59, "resistivity_times_mean_free_path_along_best_axis_1e-16_ohm_m2": 12.7, "resistivity_times_mean_free_path_along_worst_axis_1e-16_ohm_m2": 15.3}, "ground_state": {"method": "r²SCAN", "program": "dft", "energy_above_hull_meV_per_atom": 30, "magnetic_order": "none"}, "notes_on_the_results": {"notes": ["The plasma frequency is 4.59 eV in the ab plane and 4.22 along c, with a root mean square of 4.47. On their own k-mesh, these sums have 0.57 states per eV and atom at the Fermi level.", "The resistivity times λ is 12.7 × 10⁻¹⁶ Ω m² in the ab plane and 15.3 along c, with a harmonic mean of 13.4."]}, "run_times": {"this_property": ["r²SCAN single point with band energies, 3 runs (4 atoms, 576 k-points): from 7 s (bands at 108 k-points) to 12 s (bands at 320 k-points) on 4 vCPUs (AMD EPYC), summing to 29 s.", "BoltzTraP2, band interpolation and Boltzmann transport, 2 runs (4 atoms): 7 s (4 bands, 108 irreducible k-points) and 8 s (5 bands, 256 irreducible k-points) on 4 vCPUs (AMD EPYC).", "Together these used 2.9 vCPU-minutes."]}}